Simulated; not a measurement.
{"series": "β-Hydride elimination from NHMe in Sn(NHMe)Z3, in the gas", "what_changes": "the ligand Z, which stays", "about": "These values are gathered from the members' own records, and the series may have further members that aren't given here. A pair of members is compared in the methods that have both. The methods disagree on it if two put it in opposite orders, each by more than any stated margin, and it's otherwise too close to tell if one is within that margin. Signs are counted likewise. A percentage is null where the mean size is within the margin. Agreement between methods doesn't show that they're right.", "quantities": [{"quantity": "the reaction's enthalpy at 298 K, in kJ/mol", "methods_and_checks": ["Single points, in Gaussian bases, on PBE0-D3(BJ) structures, with shared vibrational and spin–orbit terms. CCSD(T) is in a triple-zeta basis, with MP2's correction to quadruple zeta. A member may never have been made. The check that follows covers only the members that are marked as within it. On 16 measured enthalpies of reductive elimination (of H2, CH4, SiH4 or a halogen, mostly from groups 13 and 14), ωB97M-V is off by a mean of 11 kJ/mol (3.7%), and passes the marks that were set beforehand."], "members": [{"member": "SnH3(NHMe) (Z = H)", "ωB97M-V": 90.5, "PBE0-D3(BJ)": 101.8, "r²SCAN-D4": 96.7, "ωB97M(2)": 92.7, "CCSD(T)": 88.9}, {"member": "SnMe3(NHMe) (Z = Me)", "ωB97M-V": 102.6, "PBE0-D3(BJ)": 113.3, "r²SCAN-D4": 108.6, "ωB97M(2)": 104.7, "CCSD(T)": 101.5}, {"member": "SnCl3(NHMe) (Z = Cl)", "ωB97M-V": 108.9, "PBE0-D3(BJ)": 121.0, "r²SCAN-D4": 117.6, "ωB97M(2)": 113.0, "CCSD(T)": 109.0}, {"member": "Sn(NHMe)4 (Z = NHMe, methylamido)", "ωB97M-V": 109.1, "PBE0-D3(BJ)": 119.5, "r²SCAN-D4": 115.1, "ωB97M(2)": 111.8, "CCSD(T)": 108.8}], "agreement": {"margin": 4.0, "all methods": {"on_each_member's_sign": {"agree": 4, "disagree": 0}, "on_each_pair's_order": {"agree": 5, "disagree": 0, "too_close_to_tell": 1}}, "PBE0-D3(BJ) against ωB97M-V": {"on_each_member's_sign": {"agree": 4, "disagree": 0}, "on_each_pair's_order": {"agree": 5, "disagree": 0, "too_close_to_tell": 1}, "mean_difference": 11.1, "mean_absolute_difference_as_percent_of_the_mean_size": 10.8, "mean_absolute_difference_in_changes_between_members_as_percent_of_their_mean_size": 9.2}, "r²SCAN-D4 against ωB97M-V": {"on_each_member's_sign": {"agree": 4, "disagree": 0}, "on_each_pair's_order": {"agree": 5, "disagree": 0, "too_close_to_tell": 1}, "mean_difference": 6.72, "mean_absolute_difference_as_percent_of_the_mean_size": 6.5, "mean_absolute_difference_in_changes_between_members_as_percent_of_their_mean_size": 13.4}, "ωB97M(2) against ωB97M-V": {"on_each_member's_sign": {"agree": 4, "disagree": 0}, "on_each_pair's_order": {"agree": 5, "disagree": 0, "too_close_to_tell": 1}, "mean_difference": 2.78, "mean_absolute_difference_as_percent_of_the_mean_size": 2.7, "mean_absolute_difference_in_changes_between_members_as_percent_of_their_mean_size": 10.5}, "CCSD(T) against ωB97M-V": {"on_each_member's_sign": {"agree": 4, "disagree": 0}, "on_each_pair's_order": {"agree": 5, "disagree": 0, "too_close_to_tell": 1}, "mean_difference": -0.725, "mean_absolute_difference_as_percent_of_the_mean_size": 0.8, "mean_absolute_difference_in_changes_between_members_as_percent_of_their_mean_size": 9.5}}}, {"quantity": "the saddle point's enthalpy over the separate reactants at 298 K, in kJ/mol", "methods_and_checks": ["Single points, in Gaussian bases, on PBE0-D3(BJ) structures, with shared vibrational and spin–orbit terms. CCSD(T) is in a triple-zeta basis, with MP2's correction to quadruple zeta. A member may never have been made. The check that follows covers only the members that are marked as within it. A check on 9 measured activation energies (of β-hydride elimination from alkyls of B, Al and Ga, and of the decay of SiH4, Si2H6 and GeH4) missed its marks, as only 5 gave a saddle in PBE0. With ωB97M-V added for such saddles, 9 of the same cases give one, and ωB97M-V is off by a mean of 10 kJ/mol (6.3%), and most on Si2H6, whose saddle lies under its products. Its changes between like molecules are 83% off, and too few are clear for a verdict."], "members": [{"member": "SnH3(NHMe) (Z = H)", "ωB97M-V": 270.6, "PBE0-D3(BJ)": 261.9, "r²SCAN-D4": 252.2, "ωB97M(2)": 276.7, "CCSD(T)": 274.5}, {"member": "SnMe3(NHMe) (Z = Me)", "ωB97M-V": 254.9, "PBE0-D3(BJ)": 246.8, "r²SCAN-D4": 233.9, "ωB97M(2)": 259.7, "CCSD(T)": 258.2}, {"member": "SnCl3(NHMe) (Z = Cl)", "ωB97M-V": 254.0, "PBE0-D3(BJ)": 248.0, "r²SCAN-D4": 234.6, "ωB97M(2)": 259.2, "CCSD(T)": 258.8}, {"member": "Sn(NHMe)4 (Z = NHMe, methylamido)", "ωB97M-V": 232.4, "PBE0-D3(BJ)": 224.4, "r²SCAN-D4": 207.7, "ωB97M(2)": 234.9, "CCSD(T)": 234.0}], "agreement": {"margin": 4.0, "all methods": {"on_each_member's_sign": {"agree": 4, "disagree": 0}, "on_each_pair's_order": {"agree": 5, "disagree": 0, "too_close_to_tell": 1}}, "PBE0-D3(BJ) against ωB97M-V": {"on_each_member's_sign": {"agree": 4, "disagree": 0}, "on_each_pair's_order": {"agree": 5, "disagree": 0, "too_close_to_tell": 1}, "mean_difference": -7.7, "mean_absolute_difference_as_percent_of_the_mean_size": 3.0, "mean_absolute_difference_in_changes_between_members_as_percent_of_their_mean_size": 7.1}, "r²SCAN-D4 against ωB97M-V": {"on_each_member's_sign": {"agree": 4, "disagree": 0}, "on_each_pair's_order": {"agree": 5, "disagree": 0, "too_close_to_tell": 1}, "mean_difference": -20.9, "mean_absolute_difference_as_percent_of_the_mean_size": 8.3, "mean_absolute_difference_in_changes_between_members_as_percent_of_their_mean_size": 17.7}, "ωB97M(2) against ωB97M-V": {"on_each_member's_sign": {"agree": 4, "disagree": 0}, "on_each_pair's_order": {"agree": 5, "disagree": 0, "too_close_to_tell": 1}, "mean_difference": 4.65, "mean_absolute_difference_as_percent_of_the_mean_size": 1.8, "mean_absolute_difference_in_changes_between_members_as_percent_of_their_mean_size": 9.7}, "CCSD(T) against ωB97M-V": {"on_each_member's_sign": {"agree": 4, "disagree": 0}, "on_each_pair's_order": {"agree": 5, "disagree": 0, "too_close_to_tell": 1}, "mean_difference": 3.4, "mean_absolute_difference_as_percent_of_the_mean_size": 1.3, "mean_absolute_difference_in_changes_between_members_as_percent_of_their_mean_size": 8.8}}}]}